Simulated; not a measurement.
{"material": "amorphous SiO₂/largely crystalline HfO₂ with an oxide layer of 50% Bi and 50% Zr", "family": "dipole layers between amorphous silica and largely crystalline hafnia", "design": {"dopant": "Bi", "codopant": "Zr", "share": 50}, "added_cations_1e14_per_cm2": {"Bi": 3.63, "Zr": 3.63}, "method": "Learned potentials made this structure. NEP89 quenched the two films, and PET-MAD relaxed them, and then, with every mass set to 25 u, melted the middle of the stack at 5000 K, held it at 3200 K for 4.5 ps, cooled it to 1400 K in 9 ps and then to 100 K, and relaxed it. r²SCAN at 500 eV (PAW, Γ point, dipole correction) then relaxed it for up to 12 steps, towards 0.12 eV/Å. Atoms tagged 0 stayed where the potentials put them, and those tagged 2 moved as one body. The undoped stacks' and crystalline oxides' values were calculated beforehand in the DFT code, with the same PAW files. A threshold shift is the vacuum step of a blank, which is the same stack with a layer of HfO₂, less this stack's.", "check_against_measurements": "This method missed its check: for six elements, differences between mean shifts were 0.32 V off, where 0.25 was allowed and predicting no change gives 0.44. That supports a large change's direction, and not its size. The other quantities are unchecked. No measured shift was compared for Bi. No measured shift was compared for Zr.", "limits": "There is no silicon channel, gate metal or fixed charge, and the layer was put at the interface by hand. The potentials have no explicit long-range electrostatics. PET-MAD's energies favour large dipoles more than r²SCAN's do, so it probably exaggerates differences between layers. The slab's free faces can set its gap. The melt's height is fixed by an assumed volume for each oxide, which the added thickness mostly repeats.", "note": "This is one small glass. Its step scatters from glass to glass by 0.6 to 1.2 V, depending on the layer, so only the mean of many is a prediction. A state's shares are as the DFT code divides it among the atoms, and another division would give other shares.", "zero_of_the_shifts": "The blank only adds HfO₂ to HfO₂, which should shift nothing, yet its vacuum step lies 0.26 ± 0.05 V from that of the stack with no layer, for an unknown cause. So the zero of these shifts is unsure by about that much, and those from the blank were mostly more negative than the measured ones.", "threshold_shift_of_all_cells_V": {"mean": -0.333, "standard_error": 0.068, "cells": 127, "mean_from_the_stack_with_no_layer": -0.069}, "r2SCAN": {"vacuum_step_hafnia_less_silica_eV": -1.524, "slab_gap_eV": 3.843, "highest_filled_state_shares": {"O": 0.82, "Si": 0.01, "Hf": 0.03, "Bi": 0.13, "Zr": 0.01}, "lowest_empty_state_shares": {"O": 0.4, "Si": 0.02, "Hf": 0.03, "Bi": 0.51, "Zr": 0.05}, "threshold_shift_V": 0.525, "largest_force_left_eV_per_angstrom": 0.076, "dopants": {"Bi": {"effective_coordination_number": 4.0, "oxygen_bond_angstrom": 2.2, "share_of_its_oxygens_on_Si": 0.29, "share_of_its_oxygens_on_Hf": 0.59}, "Zr": {"effective_coordination_number": 4.9, "oxygen_bond_angstrom": 2.075, "share_of_its_oxygens_on_Si": 0.32, "share_of_its_oxygens_on_Hf": 0.47}}, "Si_O_Si_bridges": 43, "oxygens_on_one_Si": 10, "O_O_bonds": 0}, "structure_from_the_learned_potentials": {"cell_angstrom": [10.5, 10.5, 30.0], "elements": "O O Si Si Si Si O Si O O O Si O O O O O O O O Si Si Si Si O O O O O O O Si O O O O O O Si O Si O O O Si Si Si Si O O Si Si Si O O O Si O O O O O O Si Si Si O O O O O O Hf O O O Hf O Hf O O Hf Hf O Hf O O O O Hf O Hf Hf O O O O O O O O O O O O O O O O Hf O O Hf Hf O Hf O O O O Hf Hf Hf O Hf Hf Hf Hf O O O O O O Hf O O O O Hf Hf O O Hf O O O Bi Bi O O O Zr Zr Zr O O O O Bi Bi O O O Zr O", "tags": "0100001111100111010100100100001000100110110110111110111110110001001100001121112222212221222111221122212121111112122221121212122112112221121121211111111111111111111111", "positions_angstrom": [[1.488, 1.186, 7.24], [3.296, 1.293, 10.19], [5.208, 3.607, 6.584], [2.001, 6.512, 8.805], [0.108, 1.765, 7.935], [2.524, 10.424, 7.014], [8.219, 7.72, 13.117], [7.951, 1.643, 11.966], [0.266, 2.91, 13.826], [4.362, 3.447, 12.568], [8.641, 3.067, 11.562], [10.142, 4.735, 8.235], [2.964, 9.984, 8.533], [9.621, 9.346, 11.192], [4.753, 9.609, 10.591], [7.687, 0.566, 10.765], [0.076, 7.246, 5.441], [1.203, 1.281, 11.955], [6.92, 10.474, 6.453], [9.117, 0.992, 12.906], [5.449, 0.636, 6.787], [6.545, 5.991, 6.726], [3.523, 4.349, 11.516], [3.738, 6.014, 6.449], [5.057, 3.62, 8.201], [6.734, 3.86, 10.117], [7.717, 6.801, 5.97], [5.443, 2.107, 6.108], [2.614, 6.814, 5.617], [1.752, 9.341, 6.083], [2.201, 7.129, 10.252], [5.653, 4.68, 9.264], [9.348, 0.839, 7.426], [1.266, 7.563, 7.809], [7.4, 8.277, 10.662], [9.539, 5.99, 7.414], [3.376, 6.123, 8.034], [5.686, 7.228, 11.982], [7.327, 7.201, 11.845], [9.103, 8.836, 6.556], [4.822, 8.646, 11.935], [0.601, 1.822, 9.509], [10.342, 3.314, 7.454], [2.283, 3.474, 10.92], [8.151, 4.337, 10.7], [9.23, 7.217, 6.37], [5.531, 2.914, 13.598], [5.813, 8.965, 14.778], [4.46, 4.994, 10.338], [9.186, 4.532, 9.503], [1.84, 1.94, 10.601], [4.172, 0.146, 9.412], [2.264, 7.074, 11.869], [7.902, 5.717, 11.514], [0.853, 7.436, 12.553], [3.309, 8.223, 12.312], [0.172, 1.426, 13.216], [7.96, 9.428, 8.65], [6.283, 4.267, 14.14], [0.485, 0.177, 14.267], [6.523, 4.466, 6.158], [3.907, 4.44, 6.021], [3.986, 0.092, 6.267], [8.278, 9.583, 10.293], [1.427, 7.761, 6.192], [8.323, 10.082, 7.224], [4.923, 2.05, 14.808], [2.805, 5.594, 12.308], [5.176, 6.732, 6.259], [1.083, 5.178, 8.845], [6.45, 5.825, 8.377], [5.37, 0.556, 8.406], [7.477, 1.987, 20.395], [7.127, 9.784, 15.21], [7.509, 4.331, 22.737], [3.86, 0.503, 18.987], [7.771, 0.476, 16.691], [5.858, 7.33, 15.206], [7.509, 8.112, 24.116], [0.514, 6.865, 22.534], [4.009, 4.337, 22.746], [5.76, 5.447, 23.02], [4.007, 8.115, 24.122], [9.342, 5.731, 20.747], [5.759, 0.203, 23.028], [0.509, 4.336, 22.746], [9.259, 1.566, 24.509], [5.794, 0.525, 20.819], [2.258, 1.571, 24.516], [4.009, 2.867, 24.14], [5.759, 1.568, 24.506], [0.524, 7.083, 20.371], [7.476, 7.173, 20.398], [1.585, 2.245, 16.294], [2.259, 9.263, 24.553], [2.259, 4.015, 24.559], [0.725, 3.27, 18.899], [1.975, 9.936, 17.023], [9.255, 4.011, 24.558], [0.512, 9.59, 22.736], [4.001, 1.618, 22.553], [9.139, 1.751, 16.201], [2.258, 6.82, 24.499], [0.85, 5.918, 18.722], [7.508, 1.613, 22.551], [9.289, 8.224, 20.644], [5.72, 3.056, 20.649], [5.828, 0.447, 17.375], [7.269, 3.273, 18.706], [2.292, 4.457, 19.319], [9.227, 2.999, 20.517], [3.997, 6.866, 22.536], [5.795, 9.852, 19.176], [0.511, 8.113, 24.121], [5.761, 9.259, 24.548], [2.259, 0.209, 23.034], [7.509, 9.586, 22.73], [2.304, 8.271, 20.429], [9.327, 9.839, 17.145], [4.007, 9.59, 22.736], [2.168, 9.815, 19.07], [0.509, 2.866, 24.141], [3.992, 1.943, 20.447], [9.26, 6.816, 24.488], [9.281, 9.7, 19.248], [9.259, 5.447, 23.02], [2.259, 5.453, 23.025], [4.039, 7.179, 20.439], [2.165, 0.485, 20.862], [5.762, 4.013, 24.559], [5.486, 5.368, 16.931], [5.673, 5.728, 20.84], [5.757, 6.819, 24.487], [0.511, 1.618, 22.554], [7.509, 2.864, 24.137], [2.269, 5.741, 20.908], [0.429, 8.386, 18.664], [9.258, 9.256, 24.546], [4.257, 8.49, 18.538], [5.732, 4.548, 19.093], [9.26, 0.203, 23.029], [7.316, 5.922, 18.875], [7.507, 6.86, 22.532], [0.521, 1.897, 20.448], [5.706, 8.304, 20.663], [10.41, 8.085, 15.168], [2.3, 3.04, 20.812], [9.265, 4.448, 18.874], [7.053, 5.533, 15.54], [7.732, 0.627, 18.883], [5.446, 9.395, 13.251], [6.586, 1.978, 12.762], [4.38, 7.186, 16.939], [9.993, 8.684, 13.207], [0.668, 7.167, 16.72], [3.918, 5.953, 18.807], [0.473, 0.545, 18.876], [4.512, 9.204, 15.765], [7.458, 8.656, 18.895], [1.476, 3.992, 15.126], [3.978, 0.814, 16.374], [0.129, 5.307, 16.15], [2.59, 6.85, 16.344], [3.959, 3.356, 18.835], [0.394, 0.625, 16.355], [9.31, 0.48, 20.903]]}, "structure_after_r2SCAN": {"cell_angstrom": [10.5, 10.5, 30.0], "elements": "O O Si Si Si Si O Si O O O Si O O O O O O O O Si Si Si Si O O O O O O O Si O O O O O O Si O Si O O O Si Si Si Si O O Si Si Si O O O Si O O O O O O Si Si Si O O O O O O Hf O O O Hf O Hf O O Hf Hf O Hf O O O O Hf O Hf Hf O O O O O O O O O O O O O O O O Hf O O Hf Hf O Hf O O O O Hf Hf Hf O Hf Hf Hf Hf O O O O O O Hf O O O O Hf Hf O O Hf O O O Bi Bi O O O Zr Zr Zr O O O O Bi Bi O O O Zr O", "tags": "0100001111100111010100100100001000100110110110111110111110110001001100001121112222212221222111221122212121111112122221121212122112112221121121211111111111111111111111", "positions_angstrom": [[1.488, 1.186, 7.24], [3.33, 1.32, 10.176], [5.208, 3.607, 6.584], [2.001, 6.512, 8.805], [0.108, 1.765, 7.935], [2.524, 10.424, 7.014], [8.167, 7.713, 13.078], [7.944, 1.695, 11.85], [0.218, 2.962, 13.614], [4.332, 3.521, 12.594], [8.682, 3.107, 11.509], [10.142, 4.735, 8.235], [2.964, 9.984, 8.533], [9.583, 9.359, 11.127], [4.732, 9.548, 10.489], [7.682, 0.626, 10.653], [0.076, 7.246, 5.441], [1.23, 1.245, 11.877], [6.92, 10.474, 6.453], [9.086, 1.009, 12.792], [5.449, 0.636, 6.787], [6.545, 5.991, 6.726], [3.515, 4.394, 11.496], [3.738, 6.014, 6.449], [5.057, 3.62, 8.201], [6.72, 3.869, 10.137], [7.717, 6.801, 5.97], [5.443, 2.107, 6.108], [2.614, 6.814, 5.617], [1.752, 9.341, 6.083], [2.198, 7.159, 10.239], [5.653, 4.68, 9.264], [9.348, 0.839, 7.426], [1.266, 7.563, 7.809], [7.312, 8.358, 10.667], [9.539, 5.99, 7.414], [3.376, 6.123, 8.034], [5.655, 7.177, 11.922], [7.296, 7.218, 11.789], [9.103, 8.836, 6.556], [4.834, 8.619, 11.827], [0.615, 1.844, 9.496], [10.342, 3.314, 7.454], [2.29, 3.49, 10.916], [8.15, 4.368, 10.667], [9.23, 7.217, 6.37], [5.669, 3.106, 13.467], [5.939, 9.133, 14.524], [4.453, 5.019, 10.321], [9.16, 4.53, 9.461], [1.868, 1.957, 10.561], [4.172, 0.146, 9.412], [2.25, 7.132, 11.855], [7.94, 5.784, 11.407], [0.85, 7.518, 12.539], [3.333, 8.244, 12.297], [0.146, 1.456, 13.072], [7.96, 9.428, 8.65], [6.482, 4.495, 13.751], [0.441, 0.237, 14.145], [6.523, 4.466, 6.158], [3.907, 4.44, 6.021], [3.986, 0.092, 6.267], [8.235, 9.616, 10.261], [1.427, 7.761, 6.192], [8.323, 10.082, 7.224], [5.322, 2.338, 14.834], [2.768, 5.633, 12.275], [5.176, 6.732, 6.259], [1.083, 5.178, 8.845], [6.45, 5.825, 8.377], [5.37, 0.556, 8.406], [7.451, 2.22, 19.945], [7.21, 10.03, 14.886], [7.498, 4.569, 22.265], [3.842, 0.718, 18.525], [7.746, 0.856, 16.308], [6.021, 7.519, 14.964], [7.499, 8.35, 23.644], [0.503, 7.104, 22.062], [3.998, 4.575, 22.274], [5.749, 5.686, 22.548], [3.996, 8.353, 23.65], [9.326, 5.946, 20.265], [5.749, 0.442, 22.556], [0.498, 4.574, 22.274], [9.248, 1.804, 24.036], [5.767, 0.758, 20.365], [2.247, 1.809, 24.044], [3.998, 3.105, 23.668], [5.748, 1.806, 24.034], [0.501, 7.306, 19.932], [7.47, 7.372, 19.93], [1.742, 2.45, 15.948], [2.248, 9.502, 24.081], [2.248, 4.254, 24.087], [0.712, 3.489, 18.445], [1.991, 10.134, 16.636], [9.245, 4.25, 24.086], [0.501, 9.828, 22.264], [3.991, 1.856, 22.081], [9.196, 2.126, 15.972], [2.247, 7.059, 24.027], [0.862, 6.137, 18.282], [7.497, 1.852, 22.079], [9.272, 8.442, 20.206], [5.704, 3.287, 20.185], [5.813, 0.599, 16.985], [7.25, 3.467, 18.218], [2.293, 4.656, 18.863], [9.205, 3.226, 20.038], [3.986, 7.104, 22.064], [5.784, 10.034, 18.755], [0.5, 8.352, 23.649], [5.75, 9.497, 24.076], [2.248, 0.447, 22.562], [7.498, 9.824, 22.258], [2.291, 8.475, 20.006], [9.264, 10.166, 16.739], [3.997, 9.829, 22.264], [2.174, 10.003, 18.648], [0.498, 3.104, 23.668], [3.983, 2.162, 19.978], [9.25, 7.054, 24.016], [9.252, 9.914, 18.802], [9.248, 5.685, 22.548], [2.248, 5.692, 22.553], [4.034, 7.385, 19.975], [2.153, 0.716, 20.401], [5.751, 4.251, 24.087], [5.507, 5.511, 16.5], [5.665, 5.944, 20.36], [5.746, 7.057, 24.014], [0.5, 1.856, 22.081], [7.498, 3.102, 23.664], [2.264, 5.951, 20.443], [0.412, 8.613, 18.246], [9.247, 9.495, 24.074], [4.237, 8.672, 18.135], [5.713, 4.753, 18.605], [9.25, 0.441, 22.557], [7.306, 6.13, 18.389], [7.497, 7.098, 22.06], [0.507, 2.129, 19.995], [5.701, 8.511, 20.238], [10.191, 8.156, 15.03], [2.294, 3.266, 20.356], [9.244, 4.632, 18.363], [7.199, 5.72, 15.237], [7.7, 0.842, 18.472], [5.55, 9.488, 12.993], [6.56, 2.063, 12.578], [4.409, 7.354, 16.512], [9.936, 8.772, 13.129], [0.736, 7.267, 16.391], [3.902, 6.143, 18.344], [0.477, 0.776, 18.424], [4.586, 9.334, 15.445], [7.451, 8.857, 18.461], [1.534, 4.14, 14.709], [3.987, 0.972, 15.983], [0.222, 5.421, 15.758], [2.637, 7.028, 15.858], [3.943, 3.545, 18.367], [0.402, 0.944, 16.163], [9.32, 0.708, 20.439]]}, "run_times": ["melt and quench of 2 cells with the learned potential PET-MAD, 64 runs (166 atoms): 2,964 to 5,564 s each on 4 vCPUs (AMD EPYC).", "r²SCAN relaxation, 128 runs (166 atoms): 110 to 725 s each on 16 vCPUs (AMD EPYC, Intel Xeon).", "HSE06 single point, 4 runs (166 atoms): 494 to 808 s each on 16 vCPUs (AMD EPYC, Intel Xeon)."]}